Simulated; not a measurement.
{"formula": "CrPd6Au3", "space_group": "P2_1/m", "property": "Bader charges", "method": {"name": "r²SCAN, with Bader's analysis of the density", "program": "our DFT code", "known_error": "In our tests on over 100 crystals, our DFT code's and VASP's mean charges of an element differed by 0.01 e in the median, and by about 0.3 e at most, in perchlorates, where our DFT code's match a calculation with all the electrons."}, "notes": ["Sites are numbered by element in the order of the structure's list, and are given only where an element's atoms differ by 0.05 e or more.", "A Bader charge is not an oxidation state: in a salt it's usually smaller, and in an alloy it also counts how the atoms share the space.", "Our own script averages the atoms' charges, and gives any maximum of the density on a bond between two like atoms of a non-metal or metalloid to those atoms.", "Electrons between the atoms, as in an electride, count as an atom's unless the density has a maximum there.", "The values leave out spin–orbit coupling.", "The remaining notes are on the crystal's structure and ground state.", "r²SCAN puts the magnetic metals Cr, Fe and Co too low in energy beside many of their compounds, so one that has been made can seem unstable, most of all where that element is among its competing phases.", "r²SCAN can give a metal moments that are too large, or that the real one lacks, and can choose the wrong order."], "structure": {"cell": {"a": 7.425, "b": 4.635, "c": 9.772, "beta": 111.07}, "sites": [["Cr", "2e", 0.1171, 0.25, 0.077], ["Pd", "2e", 0.1089, 0.25, 0.5712], ["Pd", "2e", 0.3038, 0.25, 0.3659], ["Pd", "2e", 0.4977, 0.25, 0.1693], ["Pd", "2e", 0.5121, 0.25, 0.6737], ["Pd", "2e", 0.7206, 0.25, 0.9734], ["Pd", "2e", 0.9124, 0.25, 0.7816], ["Au", "2e", 0.3131, 0.25, 0.8717], ["Au", "2e", 0.7043, 0.25, 0.4737], ["Au", "2e", 0.9085, 0.25, 0.2714]], "relaxed_in": "r²SCAN", "starting_structure": "a calculated one from the Alexandria database"}, "values": {"mean_charges_e": {"Cr": 0.99, "Pd": -0.07, "Au": -0.18}, "charges_of_unlike_sites_e": {"Pd1": 0.06, "Pd2": -0.05, "Pd3": -0.05, "Pd4": 0.02, "Pd5": -0.22, "Pd6": -0.22}, "mean_basin_volumes_Å3": {"Cr": 11.1, "Pd": 15.6, "Au": 17.5}}, "ground_state": {"method": "r²SCAN", "program": "our DFT code", "energy_above_hull_meV_per_atom": 37, "magnetic_order": "antiferromagnetic"}, "run_times": {"this_property": ["Our DFT code, r²SCAN single point with Bader charges (40 atoms, 140 k-points, spin-polarised): 18 min on 16 vCPUs (Intel Xeon)."]}}